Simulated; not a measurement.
{"formula": "CuAu4Al2", "space_group": "R-3m", "property": "Bader charges", "method": {"name": "r²SCAN, with Bader's analysis of the density", "program": "our DFT code", "known_error": "In our tests on over 100 crystals, our DFT code's and VASP's mean charges of an element differed by 0.01 e in the median, and by about 0.3 e at most, in perchlorates, where our DFT code's match a calculation with all the electrons."}, "notes": ["Sites are numbered by element in the order of the structure's list, and are given only where an element's atoms differ by 0.05 e or more.", "A Bader charge is not an oxidation state: in a salt it's usually smaller, and in an alloy it also counts how the atoms share the space.", "Our own script averages the atoms' charges, and gives any maximum of the density on a bond between two like atoms of a non-metal or metalloid to those atoms.", "Electrons between the atoms, as in an electride, count as an atom's unless the density has a maximum there.", "The values leave out spin–orbit coupling."], "structure": {"cell": {"a": 4.355, "c": 21.025}, "sites": [["Cu", "3a", 0, 0, 0], ["Au", "6c", 0, 0, 0.1288], ["Au", "6c", 0, 0, 0.382], ["Al", "6c", 0, 0, 0.2523]], "relaxed_in": "r²SCAN", "starting_structure": "a calculated one from the Alexandria database"}, "values": {"mean_charges_e": {"Cu": 0.29, "Au": -1.08, "Al": 2.01}, "charges_of_unlike_sites_e": {"Au1": -0.93, "Au2": -1.23}, "mean_basin_volumes_Å3": {"Cu": 11.2, "Au": 23.0, "Al": 6.0}}, "ground_state": {"method": "r²SCAN", "program": "our DFT code", "energy_above_hull_meV_per_atom": 0, "magnetic_order": "none"}, "run_times": {"this_property": ["Our DFT code, r²SCAN single point with Bader charges (7 atoms, 864 k-points): 25 s on 4 vCPUs (AMD EPYC)."]}}